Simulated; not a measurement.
{"formula": "ZrVFe", "space_group": "Amm2", "property": "plasma frequency and Fermi velocity", "method": {"name": "r²SCAN", "program": "The DFT code and BoltzTraP2 26.3.1", "known_error": "In our tests on 28 metals, its plasma frequencies missed the measured ones by 13% in the median and were mostly too high, most of all in the magnets Fe and FeSn, at 1.7 and 2.6 times the measured."}, "notes": ["BoltzTraP2 interpolated the bands from 273 irreducible k-points. The sums over the Fermi surface are at 300 K, without spin–orbit coupling. The plasma frequency is Drude's, unscreened. All electrons are taken to have one mean free path λ, which isn't calculated. Correlations that make electrons heavier are left out.", "These are the figures of the magnetic order that is given, and can change much with that order.", "The remaining notes are on the crystal's structure and ground state.", "r²SCAN puts the magnetic metals Cr, Fe and Co too low in energy beside many of their compounds, so one that has been made can seem unstable, most of all where that element is among its competing phases.", "r²SCAN can give a metal moments that are too large, or that the real one lacks, and can choose the wrong order.", "r²SCAN's large moments on V made several metals' volumes over 5% too large in our tests."], "structure": {"cell": {"a": 8.398, "b": 5.122, "c": 8.799}, "sites": [["Zr", "4c", 0.1941, 0, 0], ["Zr", "4c", 0.314, 0, 0.3313], ["V", "2a", 0, 0, 0.4958], ["V", "2b", 0.5, 0, 0.8245], ["V", "4d", 0, 0.2475, 0.2491], ["Fe", "4c", 0.2516, 0, 0.663], ["Fe", "4e", 0.5, 0.2489, 0.0761]], "relaxed_in": "r²SCAN", "starting_structure": "a calculated one from the Alexandria database"}, "values": {"plasma_frequency_eV": 1.72, "rms_fermi_velocity_1e5_m_per_s": 1.7, "resistivity_times_mean_free_path_1e-16_ohm_m2": 30.2, "lowest_plasma_frequency_eV": 0.65, "highest_plasma_frequency_eV": 2.25, "resistivity_times_mean_free_path_along_best_axis_1e-16_ohm_m2": 18.9, "resistivity_times_mean_free_path_along_worst_axis_1e-16_ohm_m2": 165}, "ground_state": {"method": "r²SCAN", "program": "dft", "energy_above_hull_meV_per_atom": 10, "magnetic_order": "antiferromagnetic"}, "notes_on_the_results": {"notes": ["The plasma frequency is 2.25 eV along c, 1.84 along b and 0.65 along a, with a root mean square of 1.72. On their own k-mesh, these sums have 0.62 states per eV and atom at the Fermi level.", "The resistivity times λ is 18.9 × 10⁻¹⁶ Ω m² along c, 24.7 along b and 165 along a, with a harmonic mean of 30.2.", "The remaining notes are on the crystal's structure and ground state.", "The crystal lies 10 meV per atom above another structure of this formula, one from Alexandria in space group Imma."]}, "run_times": {"this_property": ["r²SCAN single point with band energies, 7 runs (24 atoms, 256 k-points, spin-polarised): from 2.0 min to 9.7 min (both of those: bands at 160 k-points) on 16 vCPUs, summing to 36 min.", "BoltzTraP2, band interpolation and Boltzmann transport, 3 runs (24 atoms, 30 bands): from 6 s (50 irreducible k-points) to 6 s (273 irreducible k-points) on 4 vCPUs, summing to 18 s.", "Together these used 9.6 vCPU-hours."]}}